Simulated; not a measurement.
{"formula": "Cr3FePd12", "space_group": "P4/mmm", "property": "magnetic moments under pressure", "method": {"name": "r²SCAN, from cells of slightly less and more volume with the shape and atoms relaxed, at 0 K", "program": "dft", "known_error": "In our tests of r²SCAN on three strongly magnetic metals, the net moment's fall with pressure was within 12% of the measured one in two of them, but three times too small in YFe₂, and in 29 crystals whose d ln m/d ln V was 1 or more, another meta-GGA found no magnetic order in half, and typically differed by a factor of two in the rest."}, "notes": ["The remaining notes are on the crystal's structure and ground state.", "r²SCAN puts the magnetic metals Cr, Fe and Co too low in energy beside many of their compounds, so one that has been made can seem unstable, most of all where that element is among its competing phases.", "r²SCAN can give a metal moments that are too large, or that the real one lacks, and can choose the wrong order."], "structure": {"cell": {"a": 3.89, "c": 15.512}, "sites": [["Cr", "1a", 0, 0, 0], ["Cr", "2g", 0, 0, 0.2515], ["Fe", "1b", 0, 0, 0.5], ["Pd", "1c", 0.5, 0.5, 0], ["Pd", "1d", 0.5, 0.5, 0.5], ["Pd", "2h", 0.5, 0.5, 0.2518], ["Pd", "4i", 0, 0.5, 0.1256], ["Pd", "4i", 0, 0.5, 0.378]], "relaxed_in": "r²SCAN", "starting_structure": "a calculated one from the Alexandria database"}, "values": {"log_moment_slope_with_log_volume": 0.49, "hydrostatic_bulk_modulus_GPa": 171}, "ground_state": {"method": "r²SCAN", "program": "dft", "energy_above_hull_meV_per_atom": 7, "magnetic_order": "antiferromagnetic"}, "notes_on_the_results": {"notes": ["With 2% less and more volume (steps of 0.02 in ln V), and the shape and atoms relaxed, in the same magnetic order, the pressure changes by +3.59 and −3.23 GPa, which is a bulk modulus of 171 GPa. Each 1% of volume changes a by 0.33% and c by 0.33%.", "The integral of the spin density's size, which is 0.99 μB per atom, changes by −0.99% when squeezed and by +0.96% when stretched, so d ln m/d ln V is 0.49."]}, "run_times": {"this_property": ["r²SCAN relaxation in a fixed cell, 7 runs (32 atoms, 196 k-points, spin-polarised): from 38 s (2 steps) to 2.3 min (3 steps) on 16 vCPUs, summing to 10 min."]}}